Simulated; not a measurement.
{"formula": "BaLaIrO6", "space_group": "P312", "property": "magnetocrystalline anisotropy and orbital moments", "method": {"name": "r²SCAN with spin–orbit coupling, by second variation with a local stand-in for r²SCAN's exchange–correlation kernel in the spins' response", "program": "dft", "known_error": "On 20 ferromagnetic metals in our tests, given their measured structures and orders, it had the measured easy direction for 15 and the anisotropy constant within a factor of two for 10, but another order can reverse its sign."}, "notes": ["These values belong to the calculated collinear order, which may well not be the real one, and another order would have others.", "The finest k-mesh has 2,744 points, with 94 empty bands and a smearing of 0.1 eV.", "The remaining notes are on the crystal's structure and ground state.", "Without a U, r²SCAN can turn an insulating oxide or halide with moments into a metal.", "The magnetic orders were compared without spin–orbit coupling, which is strong on Ir, and can change which is lowest.", "r²SCAN can give a metal moments that are too large, or that the real one lacks, and can choose the wrong order."], "caution": "The crystal's structure or ground state is in some doubt; see the notes after the results.", "structure": {"cell": {"a": 5.789, "c": 5.401}, "sites": [["Ba", "1a", 0, 0, 0], ["La", "1d", "1/3", "2/3", 0.5], ["Ir", "1f", "2/3", "1/3", 0.5], ["O", "6l", 0.3999, 0.06, 0.7007]], "relaxed_in": "r²SCAN", "starting_structure": "a calculated one from the Alexandria database"}, "values": {"anisotropy_constant_MJ_per_m3": null}, "ground_state": {"method": "r²SCAN", "program": "dft", "energy_above_hull_meV_per_atom": 157, "magnetic_order": "ferromagnetic"}, "notes_on_the_results": {"notes": ["None of the figures below is given as a value, since it is an oxide or a halide that comes out as a metal, which is often false and then spoils the anisotropy.", "Spin–orbit coupling is added to the collinear state by second variation. In r²SCAN the spin moments within atomic spheres are Ir 0.77, O 0.12 μB. The net spin moment gives μ₀M = 0.15 T.", "The spins come out lying in the plane at right angles to c. Along c they cost 16.44 meV per magnetic atom more, so K = −16.80 MJ/m³, to within about 3.20 from the k-points and their smearing.", "Orbital moments within atomic spheres, in second variation, with the spins along c and then along [1 −1 0], and positive where parallel to the atom's spin: La 0.011 and 0.011; Ir −0.160 and −0.226; O −0.007 and −0.014 μB.", "The remaining notes are on the crystal's structure and ground state.", "The Ir ions lie on a symmetry axis and, by a rough count from the net moment, may have their d level partly filled. Uniform strains that split it led to no clearly lower state, but no run started from a Jahn–Teller distortion that alternates from ion to ion. So r²SCAN could have missed a gap that needs such a distortion, or an order of the orbitals or charges."]}, "run_times": {"this_property": ["r²SCAN single point with force-theorem magnetic anisotropy, 2 runs (9 atoms, 7×7×7 k-mesh, spin-polarised): 31 s and 2.2 min (14×14×14 k-mesh for the non-self-consistent bands) on 16 vCPUs (AMD EPYC).", "pymatgen, Ewald sums of magnetic dipoles: 1 s on 4 vCPUs (AMD EPYC).", "Together these used 44 vCPU-minutes."]}}